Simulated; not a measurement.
{"formula": "Sc3CoAu", "space_group": "Fmmm", "property": "Bader charges", "method": {"name": "r²SCAN, with Bader's analysis of the density", "program": "our DFT code", "known_error": "In our tests on over 100 crystals, our DFT code's and VASP's mean charges of an element differed by 0.01 e in the median, and by about 0.3 e at most, in perchlorates, where our DFT code's match a calculation with all the electrons."}, "notes": ["A Bader charge is not an oxidation state: in a salt it's usually smaller, and in an alloy it also counts how the atoms share the space.", "Our own script averages the atoms' charges, and gives any maximum of the density on a bond between two like atoms of a non-metal or metalloid to those atoms.", "Electrons between the atoms, as in an electride, count as an atom's unless the density has a maximum there.", "The values leave out spin–orbit coupling.", "The remaining notes are on the crystal's structure and ground state.", "r²SCAN puts the magnetic metals Cr, Fe and Co too low in energy beside many of their compounds, so one that has been made can seem unstable, most of all where that element is among its competing phases.", "r²SCAN can give a metal moments that are too large, or that the real one lacks, and can choose the wrong order."], "values": {"mean_charges_e": {"Sc": 1.41, "Co": -2.34, "Au": -1.9}, "mean_basin_volumes_Å3": {"Sc": 12.5, "Co": 26.5, "Au": 31.5}}, "structure": {"cell": {"a": 5.842, "b": 8.904, "c": 14.689}, "sites": [["Sc", "8i", 0, 0, 0.1958], ["Sc", "16m", 0, 0.1891, 0.3913], ["Co", "8f", 0.25, 0.25, 0.25], ["Au", "8g", 0.2246, 0, 0]], "relaxed_in": "r²SCAN", "starting_structure": "a calculated one from the Alexandria database"}, "ground_state": {"method": "r²SCAN", "program": "our DFT code", "energy_above_hull_meV_per_atom": 144, "magnetic_order": "antiferromagnetic"}, "run_times": {"this_property": ["Our DFT code, r²SCAN single point with Bader charges, 2 runs (20 atoms, 252 k-points, spin-polarised): 3.4 to 4.1 min each on 16 vCPUs (AMD EPYC)."]}}